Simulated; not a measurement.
{"formula": "PbHf3O8", "space_group": "P2", "property": "relaxed structure and formation energy", "method": {"name": "r²SCAN", "program": "dft", "known_error": "On oxides and halides in our tests, it missed measured formation enthalpies by 0.07 eV per atom and volumes by 1% on average. Its competing phases and elements may have used any of our builds. Put on one zero, their energies agreed within 0.13 meV per atom in nine of ten, but about one magnetic run in fifty ended in another state."}, "notes": ["A learned potential took the relaxation's first steps, and DFT finished it. No distortion of lower symmetry was looked for, except any that an order of spins or orbitals brings, so the crystal may be unstable against one.", "The values with spin–orbit coupling rest on a further run, with no atom moved. All the others leave it out. In our tests on four compounds of Pb, formation energies lay 0.12 eV per atom below measured enthalpies on average without the coupling, and 0.03 below with it.", "The hull is built from a list of measured and predicted phases of these elements, in the same method. Most of those were relaxed by a learned potential and then loosely by DFT, which in a few left the potential's cell as it was.", "In our tests the cohesive energies of 22 transition metals missed by 0.4 eV per atom on average, and a compound carries its elements' errors in proportion.", "Without spin–orbit coupling, which lowers free atoms of Tl, Pb, Bi and Po, the cohesive energy is too high.", "A label such as Hf1 counts that element's sites, in the structure's order.", "The formation energy is relative to fcc Pb, hcp Hf and O₂ molecules.", "Our list of phases has no other structure of this formula, so none was compared.", "The gap in r²SCAN is typically 20 to 30% too narrow, by our tests."], "values": {"formation_energy_eV_per_atom": -3.057, "energy_above_hull_meV_per_atom": 35, "cohesive_energy_eV_per_atom": 6.78, "band_gap_eV": 2.89, "gap_is_direct": false, "least_direct_gap_eV": 2.93, "density_g_per_cm3": 9.57, "volume_Å3_per_atom": 12.59, "magnetic_order": "none", "formation_energy_with_spin_orbit_eV_per_atom": -3.032, "band_gap_with_spin_orbit_eV": 2.91, "least_direct_gap_with_spin_orbit_eV": 2.95, "dimensions_of_bonding": 3, "is_polar": true, "nearest_neighbours_Å": {"Hf–O": 2.03, "Pb–O": 2.12}, "neighbours": {"Pb": "6 O (2 at 2.12, 2 at 2.16 and 2 at 2.24 Å) [PbO₆ octahedron, angles 76 to 105°]", "Hf1, Hf2 and Hf3": "6 O at 2.03 to 2.20 Å [HfO₆ octahedron, angles 76 to 108°]", "O1 and O2": "2 Hf at 2.03 to 2.20 Å and 1 Pb at 2.16 to 2.24 Å", "O3": "3 Hf (1 at 2.04, 1 at 2.08 and 1 at 2.19 Å)", "O4": "2 Hf at 2.07 and 2.15 Å and 1 Pb at 2.12 Å"}, "shortest_distances_of_other_pairs_Å": {"Hf–Hf": 3.35, "Pb–Hf": 3.39}, "lowest_mixture_of_other_formulas": [{"formula": "HfO2", "space_group": "P2_1/c", "share_of_atoms": 0.75, "formation_energy_eV_per_atom": -3.802, "structure_is_from": "the Materials Project"}, {"formula": "PbO2", "space_group": "P4_2/mnm", "share_of_atoms": 0.25, "formation_energy_eV_per_atom": -0.964, "structure_is_from": "the Materials Project"}], "energy_above_that_mixture_meV_per_atom": 35}, "structure": {"cell": {"a": 4.947, "b": 5.796, "c": 5.268, "beta": 90.31}, "sites": [["Pb", "1a", 0, 0, 0], ["Hf", "1b", 0, 0.3672, 0.5], ["Hf", "1c", 0.5, 0.4997, 0], ["Hf", "1d", 0.5, 0.8568, 0.5], ["O", "2e", 0.229, 0.2899, 0.8204], ["O", "2e", 0.2303, 0.0771, 0.3386], ["O", "2e", 0.2748, 0.5732, 0.3234], ["O", "2e", 0.2794, 0.7762, 0.8207]], "relaxed_in": "r²SCAN", "before_relaxation": {"source": "a calculated one from the Alexandria database", "space_group": "P2", "cell": {"a": 4.966, "b": 5.858, "c": 5.313, "beta": 90.37}, "sites": [["Pb", "1a", 0, 0, 0], ["Hf", "1b", 0, 0.3626, 0.5], ["Hf", "1c", 0.5, 0.5005, 0], ["Hf", "1d", 0.5, 0.8502, 0.5], ["O", "2e", 0.2289, 0.2913, 0.8206], ["O", "2e", 0.2309, 0.0728, 0.3432], ["O", "2e", 0.2751, 0.5681, 0.3242], ["O", "2e", 0.2823, 0.7742, 0.821]]}}, "notes_on_the_results": {"notes": ["Through its 6 O, Pb shares edges with 2 Hf, and corners with 8 Hf. Through its 6 O, Hf1 shares edges with 2 Pb, and corners with 8 Hf (Hf–O–Hf 126 to 131°). Through their 6 O, Hf2 and Hf3 each share edges with 2 Hf, and corners with 4 Pb and 4 Hf (Hf–O–Hf 126 to 131°).", "The relaxed crystal is itself among the listed phases, one from Alexandria.", "No moments survive from a start with parallel spins.", "The band gap is indirect, from a point near k = (0.36, 0, 0.12) to Γ. The least direct gap lies at Γ. Here k is in the reciprocal axes of the conventional cell."]}, "run_times": {"relaxation_and_ground_state": ["The learned potential PET-MAD, first guess at the structure, which DFT may not use (12 atoms): 19 s on 4 vCPUs (Intel Xeon).", "r²SCAN single point, 3 runs (12 atoms): from 12 s (48 k-points) to 40 s (250 k-points) on 4 vCPUs (Intel Xeon), summing to 76 s.", "r²SCAN relaxation (12 atoms, 72 k-points, 5 steps): 26 s on 4 vCPUs (Intel Xeon).", "r²SCAN single point with band energies (12 atoms, 72 k-points, bands at 127 k-points): 15 s on 16 vCPUs (Intel Xeon).", "r²SCAN single point with band energies, 2 runs (12 atoms, 72 k-points): 19 s (bands at 17 k-points) and 21 s (bands at 37 k-points) on 4 vCPUs (Intel Xeon).", "r²SCAN+SOC single point with band energies (12 atoms, 48 k-points, bands at 14 k-points): 23 s on 16 vCPUs (Intel Xeon).", "Together these used 21 vCPU-minutes."]}}